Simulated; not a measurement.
{"formula": "HfFeIn5", "space_group": "P4/mmm", "property": "plasma frequency and Fermi velocity", "method": {"name": "r²SCAN", "program": "The DFT code and BoltzTraP2 26.3.1", "known_error": "In our tests on 28 metals, its plasma frequencies missed the measured ones by 13% in the median and were mostly too high, most of all in the magnets Fe and FeSn, at 1.7 and 2.6 times the measured."}, "notes": ["BoltzTraP2 interpolated the bands from 1221 irreducible k-points. The sums over the Fermi surface are at 300 K, without spin–orbit coupling. The plasma frequency is Drude's, unscreened. All electrons are taken to have one mean free path λ, which isn't calculated. Correlations that make electrons heavier are left out.", "These are the figures of the magnetic order that is given, and can change much with that order.", "The remaining notes are on the crystal's structure and ground state.", "r²SCAN puts the magnetic metals Cr, Fe and Co too low in energy beside many of their compounds, so one that has been made can seem unstable, most of all where that element is among its competing phases.", "r²SCAN can give a metal moments that are too large, or that the real one lacks, and can choose the wrong order."], "values": {"plasma_frequency_eV": 3.56, "rms_fermi_velocity_1e5_m_per_s": 5.17, "resistivity_times_mean_free_path_1e-16_ohm_m2": 21.3, "lowest_plasma_frequency_eV": 3.4, "highest_plasma_frequency_eV": 3.85, "resistivity_times_mean_free_path_along_best_axis_1e-16_ohm_m2": 17.9, "resistivity_times_mean_free_path_along_worst_axis_1e-16_ohm_m2": 23.6}, "structure": {"cell": {"a": 4.501, "c": 7.375}, "sites": [["Hf", "1a", 0, 0, 0], ["Fe", "1b", 0, 0, 0.5], ["In", "1c", 0.5, 0.5, 0], ["In", "4i", 0, 0.5, 0.2971]], "relaxed_in": "r²SCAN", "starting_structure": "a guess, made by putting other elements into a known structure and scaling its cell"}, "ground_state": {"method": "r²SCAN", "program": "dft", "energy_above_hull_meV_per_atom": 100, "magnetic_order": "antiferromagnetic"}, "notes_on_the_results": {"notes": ["The plasma frequency is 3.40 eV in the ab plane and 3.85 along c, with a root mean square of 3.56. On their own k-mesh, these sums have 0.39 states per eV and atom at the Fermi level.", "The resistivity times λ is 23.6 × 10⁻¹⁶ Ω m² in the ab plane and 17.9 along c, with a harmonic mean of 21.3."]}, "run_times": {"this_property": ["r²SCAN single point with band energies, 10 runs (14 atoms, 288 k-points, spin-polarised): from 20 s (bands at 34 k-points) to 99 s (bands at 320 k-points) on 16 vCPUs (AMD EPYC), summing to 12 min.", "BoltzTraP2, band interpolation and Boltzmann transport, 5 runs (14 atoms): from 5 s (12 bands, 34 irreducible k-points) to 22 s (14 bands, 1,221 irreducible k-points) on 4 vCPUs (AMD EPYC), summing to 51 s.", "Together these used 3.1 vCPU-hours."]}}